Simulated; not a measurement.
{"formula": "Y2Ni2Zn", "space_group": "Immm", "property": "optical response and colour of a metal", "method": {"name": "r²SCAN", "program": "dft", "known_error": "In our tests on 21 metals, its reflectance near 633 nm missed the measured one by 4 percentage points in the median, but by 19 to 28 in copper, TiN and AuAl₂, and in an earlier test by 38 in VN."}, "notes": ["The spectrum is that of independent particles, without local fields or spin–orbit coupling. The free electrons' damping isn't calculated, but taken as 0.1 eV. The transitions between bands are smeared by 0.1 eV, and their lifetimes, which would smooth peaks and dips, are left out.", "A reflectance is a flat surface's at normal incidence, and the colour is that of its mirror reflection in daylight. They and ε are means over polarisations. The film is free-standing and has that mean ε, and the sunlight is AM1.5G. The sphere is far smaller than the wavelength, and a value for a range is a mean over photon energy. The dip is the lowest clear local minimum from 390 to 750 nm, and its place is only rough.", "The lowest plasmon is taken as the first energy at which ε₁ rises through zero with an ε₂ under 2, or under 5 if that zero is sharp. The strongest peak of energy loss can lie far higher. Over 8 eV ε₁ often grazes zero, so the plasmon can be many eV wide, and another zero could have counted. Its energy hasn't been tested against measurement."], "caution": "The crystal's structure or ground state is in some doubt; see the notes after the results.", "structure": {"cell": {"a": 4.216, "b": 5.349, "c": 8.104}, "sites": [["Y", "4i", 0, 0, 0.297], ["Ni", "4g", 0, 0.27, 0], ["Zn", "2b", 0, 0.5, 0.5]], "relaxed_in": "r²SCAN", "starting_structure": "a calculated one from the Alexandria database"}, "values": {"unscreened_plasma_energy_of_free_electrons_eV": 3.91, "least_unscreened_plasma_energy_over_polarisations_eV": 2.85, "polarisation_of_plasmon_and_onset": "along a", "lowest_plasmon_eV": 13.21, "interband_onset_eV": null, "reflectance_percent": {"450 nm": 56, "550 nm": 55, "633 nm": 54, "650 nm": 55}, "permittivity_at_633_nm": {"ε1": -1.3, "ε2": 19}, "dip_in_reflectance": {"wavelength_nm": 600, "reflectance_percent": 51}, "interband_ε2": {"0.5 eV": 42, "0.75 eV": 49, "1 eV": 39, "1.25 eV": 29, "1.5 eV": 21, "2 eV": 18, "3 eV": 13, "5 eV": 4.7}, "plasmonic_quality_−ε1/ε2_at_633_nm": 0.07, "colour_CIELAB": {"L*": 78, "a*": -1, "b*": -1, "C*": 2}, "sunlight_absorbed_by_an_opaque_piece_percent": 40, "daylight_through_a_10_nm_film_percent": 24, "width_of_hyperbolic_range_eV": 0.0, "absorption_of_a_small_sphere_in_water_um2_per_um3": {"400 to 700 nm": 16, "700 to 1350 nm": 5.6}, "mean_interband_ε2_from_800_to_2500_nm": 36}, "ground_state": {"method": "r²SCAN", "program": "dft", "energy_above_hull_meV_per_atom": 0, "magnetic_order": "none"}, "notes_on_the_results": {"notes": ["The free electrons' plasma energy is 3.91 eV (5.3 along a, 2.9 along b and 3.1 along c). The plasmon is given for light polarised along a, where the crystal conducts best. That polarisation's ε₁ first rises through zero at 2.07 eV, but with an ε₂ of 11 that is too damped to count as a plasmon. The lowest zero that is sharp, or has little loss, is the plasmon at 13.21 eV.", "For light polarised along a, the ε₂ of the transitions between bands is already over 1 at 0.3 eV, the lowest energy that is looked at, so no onset is given. A clear window, in which it stays under 1 just above the plasmon, is looked for only where the plasmon lies under 5 eV.", "At 633 nm, by axis, ε is −3.0 + 11i along a, −1.6 + 28i along b and 0.74 + 17i along c. Depending on the polarisation, it reflects 50% along a, 60% along b and 50% along c, a contrast of 10 points.", "Between 0.5 and 5 eV, a small sphere of it in water absorbs with its most prominent peak at 4.92 eV, where its cross-section for each volume is 98 μm² per μm³ and ε is −1.6 + 3.2i for the polarisation that absorbs most. The sphere's plasmon needs ε₁ near −3.5 and a small ε₂.", "From 1.50 eV to 2.81 eV, ε₁ is negative for one polarisation and positive for another, and that is the widest of several such stretches. But to count as hyperbolic it has to be larger in size than ε₂ in both, and no such range is 0.05 eV wide. Within that stretch it comes nearest at 2.64 eV, where ε is −3.5 + 13i along a, −7.4 + 16i along b and 4.9 + 16i along c.", "The remaining notes are on the crystal's structure and ground state.", "Learned potentials relaxed some other structures of this formula and put them higher, and DFT didn't calculate them, so one may still be lower."]}, "run_times": {"this_property": ["r²SCAN single point with independent-particle optics (5 atoms, 640 k-points, 48 empty bands, k·p interpolation between the k-points): 10 min on 4 vCPUs (AMD EPYC)."]}}